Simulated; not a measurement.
{"formula": "YPdSn", "space_group": "P-62m", "property": "surface energy and work function", "of": {"face": "(0 0 0 1)", "terminations": ["Y3Pd, with Pd2Sn3 at 2.01 Å beneath it as cut", "Pd2Sn3, with Y3Pd at 2.01 Å beneath it as cut"]}, "method": {"name": "r²SCAN on a slab", "program": "dft", "known_error": "In our r²SCAN tests, work functions were 0.2 eV too low on average and up to 0.7 (37 faces of 16 crystals), and five elements' mean surface energies within 21% of measurement; compounds' are untested."}, "notes": ["The surface stress is rough: in our test on one face of a metal, it went from 0.8 to 1.9 N/m with the mesh and the thickness.", "The cut breaks 18.5 Y–Sn (3.22 to 3.34 Å), 12.3 Y–Pd (3.03 Å) and 6.2 Pd–Sn (2.78 Å) bonds per nm², for the two new faces together.", "The slab's two sides differ, so its energy and stress are their means, and any pair of numbers is in the order of the terminations.", "The slab is bare and stoichiometric. A learned potential (PET-OMat) chose its cut and starting positions, from which r²SCAN relaxed it, with its middle held. A reconstruction may have been missed, and no other thickness was tried.", "The values leave out spin–orbit coupling."], "caution": "The crystal's structure or ground state is in some doubt; see the notes after the results.", "structure": {"cell": {"a": 7.493, "c": 4.02}, "sites": [["Y", "3f", 0.4072, 0, 0], ["Pd", "1a", 0, 0, 0], ["Pd", "2d", "1/3", "2/3", 0.5], ["Sn", "3g", 0.7427, 0, 0.5]], "relaxed_in": "r²SCAN", "starting_structure": "a calculated one from the Materials Cloud three-dimensional crystals database, as copied in the data set Massive Atomic Diversity", "slab": {"atoms": 27, "thickness_A": 12.1, "surface_cell": {"a": 7.49, "b": 7.49, "gamma": 120.0}}}, "values": {"mean_surface_energy_J_per_m2": 1.43, "work_function_eV": [3.18, 4.67], "mean_tensile_surface_stress_averaged_over_directions_N_per_m": 0.6, "outer_atoms_move_out_from_slab_middle_A": [{"Y": -0.16, "Pd": -0.14}, {"Pd": -0.22, "Sn": 0.08}]}, "ground_state": {"method": "r²SCAN", "program": "dft", "energy_above_hull_meV_per_atom": 5, "magnetic_order": "none"}, "notes_on_the_results": {"notes": ["The remaining notes are on the crystal's structure and ground state.", "The crystal lies 5 meV per atom above another structure of this formula, one from the Materials Project in space group Pnma."]}, "run_times": {"this_property": ["The learned potential PET-OMat, first guess at the structure, which DFT may not use (9 atoms): 9 s on 4 vCPUs (AMD EPYC).", "The learned potential PET-OMat, screening and relaxations of candidate slabs, 3 runs (at most 112 atoms): from 21 s (1 face) to 2.8 min (11 faces) on 16 vCPUs (AMD EPYC), summing to 4.0 min.", "r²SCAN relaxation in a fixed cell, 4 runs (cell with vacuum, 5 steps): from 30 s (27 atoms, 25 k-points) to 80 s (36 atoms, 25 k-points) on 16 vCPUs (AMD EPYC), summing to 3.4 min.", "r²SCAN single point, 5 runs: from 29 s (27 atoms, 64 k-points, cell with vacuum) to 74 s (36 atoms, 56 k-points, cell with vacuum) on 16 vCPUs (AMD EPYC), summing to 4.7 min.", "r²SCAN single point, 3 runs (9 atoms): from 42 s (1,088 k-points) to 2.3 min (1,176 k-points) on 4 vCPUs (AMD EPYC), summing to 5.1 min.", "Together these used 3.6 vCPU-hours.", "These runs were for 4 cuts of its faces together."]}}